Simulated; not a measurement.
{"formula": "Ba2Pt3CuZn4", "space_group": "P-4m2", "property": "plasma frequency and Fermi velocity", "method": {"name": "r²SCAN", "program": "The DFT code and BoltzTraP2 26.3.1", "known_error": "In our tests on 28 metals, its plasma frequencies missed the measured ones by 13% in the median and were mostly too high, most of all in the magnets Fe and FeSn, at 1.7 and 2.6 times the measured."}, "notes": ["BoltzTraP2 interpolated the bands from 105 irreducible k-points. The sums over the Fermi surface are at 300 K, without spin–orbit coupling. The plasma frequency is Drude's, unscreened. All electrons are taken to have one mean free path λ, which isn't calculated. Correlations that make electrons heavier are left out."], "structure": {"cell": {"a": 4.48, "c": 10.272}, "sites": [["Ba", "2g", 0, 0.5, 0.2461], ["Pt", "1a", 0, 0, 0], ["Pt", "2g", 0, 0.5, 0.6275], ["Cu", "1b", 0.5, 0.5, 0], ["Zn", "1c", 0.5, 0.5, 0.5], ["Zn", "1d", 0, 0, 0.5], ["Zn", "2g", 0, 0.5, 0.8814]], "relaxed_in": "r²SCAN", "starting_structure": "a calculated one from the Alexandria database"}, "values": {"plasma_frequency_eV": 3.91, "rms_fermi_velocity_1e5_m_per_s": 5.81, "resistivity_times_mean_free_path_1e-16_ohm_m2": 20.0, "lowest_plasma_frequency_eV": 2.91, "highest_plasma_frequency_eV": 4.33, "resistivity_times_mean_free_path_along_best_axis_1e-16_ohm_m2": 16.7, "resistivity_times_mean_free_path_along_worst_axis_1e-16_ohm_m2": 33.6}, "ground_state": {"method": "r²SCAN", "program": "dft", "energy_above_hull_meV_per_atom": 49, "magnetic_order": "none"}, "notes_on_the_results": {"notes": ["The plasma frequency is 4.33 eV in the ab plane and 2.91 along c, with a root mean square of 3.91. On their own k-mesh, these sums have 0.36 states per eV and atom at the Fermi level.", "The resistivity times λ is 16.7 × 10⁻¹⁶ Ω m² in the ab plane and 33.6 along c, with a harmonic mean of 20.0."]}, "run_times": {"this_property": ["r²SCAN single point with band energies (10 atoms, 216 k-points, bands at 50 k-points): 37 s on 4 vCPUs (AMD EPYC).", "r²SCAN single point with band energies, 2 runs (10 atoms, 216 k-points): 18 s (bands at 105 k-points) and 43 s (bands at 320 k-points) on 16 vCPUs (AMD EPYC).", "BoltzTraP2, band interpolation and Boltzmann transport, 2 runs (10 atoms, 8 bands): 6 s (105 irreducible k-points) and 7 s (50 irreducible k-points) on 4 vCPUs (AMD EPYC).", "Together these used 20 vCPU-minutes."]}}